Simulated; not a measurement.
{"material": "amorphous Ta₅₅Ba₁₉Ge₁₅Si₁₁ oxide", "nominal_atomic_percent": {"Ba": 6.16, "Ge": 4.86, "O": 67.59, "Si": 3.57, "Ta": 17.83}, "how_its_cells_were_made": "The learned potential PET-MAD-S 1.6 cooled 6 melts of about 101 atoms (starting temperature 4000 to 4400 K) at 88 to 97 K/ps, with its pressure corrected to DFT's, to 45% of their starting temperature, and then to 300 K in a few ps. VASP, in r²SCAN+rVV10 without spin, then relaxed each glass's atoms and volume at 0 K. Springs kept the hot anions from pairing. So fast a quench leaves more disorder than a real glass has, and the composition may really crystallise or unmix.", "cell": "Number 6 of 6. One cell's values scatter about the glass's.", "atoms_in_the_cell": {"Ba": 6, "Ge": 5, "O": 69, "Si": 4, "Ta": 18}, "structure": {"method": "A learned potential's quench, last relaxed in r²SCAN+rVV10 by our DFT code.", "cubic_cell_side_angstrom": 11.536, "positions_angstrom": {"Ba": [[11.01, 0.22, 5.26], [8.71, 4.51, 10.15], [1.96, 0.73, 8.79], [7.34, 0.46, 4.7], [8.96, 0.99, 0.94], [3.54, 7.84, 0.58]], "Ge": [[1.7, 10.41, 3.33], [4.76, 10.73, 7.17], [6.92, 10.52, 9.58], [4.92, 1.87, 2.76], [2.09, 9.37, 6.39]], "O": [[4.62, 0.52, 3.8], [2.2, 3.18, 11.43], [0.09, 9.92, 3.07], [7.13, 3.71, 8.04], [0.52, 10.05, 7.21], [2.96, 9.4, 2.78], [10.81, 4.34, 2.61], [11.12, 6.62, 8.56], [11.44, 1.6, 0.74], [1.73, 0.48, 2.72], [10.19, 5.78, 4.51], [5.05, 10.28, 5.49], [5.52, 4.0, 1.13], [9.66, 8.28, 6.92], [3.04, 8.15, 5.51], [6.92, 6.12, 10.93], [8.31, 3.72, 1.24], [6.01, 7.99, 1.13], [4.46, 0.86, 7.59], [9.87, 8.46, 4.3], [1.57, 5.71, 1.57], [10.4, 9.6, 0.65], [9.01, 10.79, 2.87], [6.04, 5.09, 5.69], [10.99, 7.38, 1.77], [4.31, 1.71, 10.07], [6.07, 10.06, 8.12], [1.58, 5.03, 9.26], [6.56, 9.77, 3.29], [6.68, 1.89, 2.45], [10.81, 4.1, 8.28], [9.56, 1.86, 3.47], [5.02, 3.41, 3.67], [0.12, 1.73, 7.28], [3.17, 10.07, 7.6], [6.31, 11.51, 10.89], [11.22, 4.62, 11.22], [3.58, 5.24, 11.15], [2.87, 2.89, 5.13], [4.23, 3.51, 7.52], [1.98, 2.99, 2.59], [6.76, 5.83, 2.68], [1.92, 10.62, 5.08], [1.11, 7.14, 11.07], [1.54, 4.98, 4.15], [4.11, 1.86, 1.19], [8.36, 8.08, 1.91], [8.88, 0.26, 6.73], [4.83, 8.0, 3.49], [11.1, 9.09, 9.71], [7.49, 7.44, 4.74], [7.25, 8.94, 10.24], [2.4, 0.38, 11.49], [9.52, 3.13, 6.17], [8.6, 11.08, 9.33], [4.73, 10.72, 1.6], [3.6, 5.48, 5.59], [9.41, 7.08, 11.01], [8.53, 5.7, 6.67], [3.97, 10.02, 10.52], [0.97, 5.33, 6.68], [0.95, 7.29, 4.14], [8.01, 3.88, 4.21], [6.13, 2.57, 6.06], [6.95, 1.14, 8.43], [0.24, 2.81, 4.67], [5.67, 3.65, 9.98], [1.29, 7.79, 7.06], [9.41, 2.03, 8.64]], "Si": [[10.44, 2.71, 7.52], [1.69, 3.35, 4.13], [8.52, 0.73, 8.19], [0.41, 5.27, 8.19]], "Ta": [[7.51, 4.14, 6.27], [9.89, 9.24, 2.56], [10.03, 3.48, 4.09], [4.33, 3.54, 11.31], [1.4, 5.04, 11.2], [5.5, 2.43, 8.44], [11.2, 8.46, 7.96], [6.97, 3.95, 2.41], [4.38, 11.49, 11.44], [1.63, 1.66, 1.17], [7.53, 7.66, 0.02], [4.53, 3.79, 5.62], [6.59, 7.7, 3.02], [0.26, 6.01, 2.87], [9.16, 7.08, 5.44], [4.74, 10.05, 3.53], [10.97, 8.0, 11.34], [2.03, 6.49, 5.54]]}}, "density": {"method": "The volume that VASP's r²SCAN+rVV10 gave after the learned potential's quench.", "known_error": "It was 4% from the measured density (root mean square) in 45 oxide glasses and dense films.", "g_per_cm3": 6.12}, "thermal_conductivity": {"method": "Calculated by the harmonic theory of Allen and Feldman, in r²SCAN+rVV10 without spin, by our plane-wave PAW DFT code. That relaxed the cell's atoms again at its volume, to 0.003 eV/Å, and found its force constants by perturbation theory, at 500 eV and Γ. They were interpolated to 4×4×4 wavevectors, with the long-ranged forces of the Born charges. A mode's diffusivity sums its couplings to the others by the heat flux, and we gave that sum's delta function a Gaussian's standard deviation of 1 meV, which is four spacings of the lower half of the modes. The modes have Bose–Einstein statistics, and the structure is frozen at every temperature. Anharmonicity, the long free paths of sound waves, any electrons' heat and a film's interfaces are left out.", "known_error": "It usually reads low, and it failed its check on films. For about 55 bulk oxide glasses at room temperature, it gave a median 0.8 of the measured value, and 0.65 to 1.1 for eight in ten. About a quarter of those were measured as diffusivities, which we multiplied by our own heat capacities. For 19 oxide and nitride films the median was 0.8 too, but that range was 0.5 to 1.6, and it predicted the changes between one laboratory's films no better than assuming none. In–Zn and In–Ga–Zn oxides read 0.45 to 0.75, and no oxide of Hf or Zr could be checked. Other temperatures are nearly unchecked, and the cold values can be much lower still, as Si₃N₄'s was at 100 K.", "at_300_k_w_per_m_k": 0.551, "along_x_y_and_z_at_300_k_w_per_m_k": [0.557, 0.521, 0.576], "by_temperature_w_per_m_k": {"100 K": 0.315, "150 K": 0.406, "200 K": 0.469, "250 K": 0.516, "300 K": 0.551, "400 K": 0.598, "500 K": 0.626, "600 K": 0.643}}, "dielectric_response": {"method": "Perturbation theory in r²SCAN+rVV10 by our DFT code, on a shifted 2×2×2 mesh, with the ions' part from the harmonic modes at Γ. One soft mode can dominate that part in a cell.", "known_error": "These weren't themselves checked against measurements. In 356 oxide cells both constants were a median 2% above those of a method in VASP, whose static constant erred by about 25% against measured oxides. That one was 1.6 to 1.8 times too high for five of nine films with much La or Zr, and only 0.4 to 0.6 of the four highest measured constants, those of Nb₂O₅, SrTa₂O₆, LaLuO₃ and a bismuth borate.", "electronic_dielectric_constant": 3.52, "static_dielectric_constant": 14.6, "mean_born_charges_e": {"Ba": 2.85, "Ge": 3.68, "O": -2.17, "Si": 3.54, "Ta": 5.57}}, "run_times": ["r²SCAN+rVV10 relaxation, perturbation theory with a field and Allen–Feldman sums in our DFT code (102 atoms): 644 s on 16 vCPUs (AMD EPYC)."]}